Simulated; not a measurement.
{"formula": "Ca3TeSe2", "space_group": "P-3m1", "property": "relaxed structure and formation energy", "method": {"name": "r²SCAN+rVV10", "program": "dft", "known_error": "On compounds with a large volume per atom in our tests, it missed measured formation enthalpies by 0.06 eV per atom and volumes by 1.7% on average. Its competing phases and elements may have used any of our builds. Put on one zero, their energies agreed within 0.13 meV per atom in nine of ten, but about one magnetic run in fifty ended in another state."}, "notes": ["A learned potential took the relaxation's first steps, and DFT finished it. No distortion of lower symmetry was looked for, except any that an order of spins or orbitals brings, so the crystal may be unstable against one.", "The values with spin–orbit coupling rest on a further run, with no atom moved. All the others leave it out.", "The hull is built from a list of measured and predicted phases of these elements, in the same method. Most of those were relaxed by a learned potential and then loosely by DFT, which in a few left the potential's cell as it was.", "A label such as Ca1 counts that element's sites, in the structure's order.", "The formation energy is relative to fcc Ca, trigonal Te and trigonal Se.", "Our list of phases has no other structure of this formula, so none was compared.", "The gap in r²SCAN+rVV10 is typically 20 to 30% too narrow, by our tests.", "With spin–orbit coupling a gap in r²SCAN+rVV10 is usually too narrow, so it needn't be nearer the real one than the gap without."], "values": {"formation_energy_eV_per_atom": -2.182, "energy_above_hull_meV_per_atom": 18, "cohesive_energy_eV_per_atom": 4.61, "band_gap_eV": 1.86, "gap_is_direct": false, "least_direct_gap_eV": 2.71, "density_g_per_cm3": 4.05, "volume_Å3_per_atom": 27.74, "magnetic_order": "none", "formation_energy_with_spin_orbit_eV_per_atom": -2.178, "band_gap_with_spin_orbit_eV": 1.61, "least_direct_gap_with_spin_orbit_eV": 2.64, "dimensions_of_bonding": 3, "is_polar": false, "nearest_neighbours_Å": {"Ca–Se": 2.98, "Ca–Te": 3.12}, "neighbours": {"Ca1": "6 Se at 2.98 Å [CaSe₆ octahedron]", "Ca2": "3 Se at 2.98 Å and 3 Te at 3.12 Å [CaSe₃Te₃ octahedron]", "Te": "6 Ca at 3.12 Å", "Se": "6 Ca at 2.98 Å"}, "lowest_mixture_of_other_formulas": [{"formula": "CaSe", "space_group": "Fm-3m", "share_of_atoms": 0.667, "formation_energy_eV_per_atom": -2.337, "structure_is_from": "the Materials Project"}, {"formula": "CaTe", "space_group": "Fm-3m", "share_of_atoms": 0.333, "formation_energy_eV_per_atom": -1.927, "structure_is_from": "the Materials Project"}], "energy_above_that_mixture_meV_per_atom": 18}, "structure": {"cell": {"a": 4.276, "c": 10.509}, "sites": [["Ca", "1a", 0, 0, 0], ["Ca", "2d", "1/3", "2/3", 0.3185], ["Te", "1b", 0, 0, 0.5], ["Se", "2d", "1/3", "2/3", 0.8405]], "relaxed_in": "r²SCAN+rVV10", "before_relaxation": {"source": "a calculated one from the Open Quantum Materials Database", "space_group": "P-3m1", "cell": {"a": 4.301, "c": 10.579}, "sites": [["Ca", "1a", 0, 0, 0], ["Ca", "2d", "1/3", "2/3", 0.3193], ["Te", "1b", 0, 0, 0.5], ["Se", "2d", "1/3", "2/3", 0.8399]]}}, "notes_on_the_results": {"notes": ["Through its 6 Se, Ca1 shares edges with 12 Ca, and corners with 6 Ca (Ca–Se–Ca 180°). Through its 3 Te and 3 Se, Ca2 shares edges with 12 Ca, and corners with 6 Ca (Ca–Se/Te–Ca 180°).", "No moments survive from a start with parallel spins.", "The band gap is indirect, from Γ to M. The least direct gap lies at M."]}, "run_times": {"relaxation_and_ground_state": ["The learned potential PET-MAD, first guess at the structure, which DFT may not use (6 atoms): 9 s on 4 vCPUs (AMD EPYC).", "r²SCAN+rVV10 single point, 3 runs (6 atoms): from 6 s (50 k-points) to 9 s (243 k-points) on 4 vCPUs (AMD EPYC), summing to 24 s.", "r²SCAN+rVV10 relaxation (6 atoms, 81 k-points, 5 steps): 9 s on 4 vCPUs (AMD EPYC).", "r²SCAN+rVV10 single point with band energies, 2 runs (6 atoms, 81 k-points): 5 s (bands at 11 k-points) and 10 s (bands at 58 k-points) on 4 vCPUs (AMD EPYC).", "r²SCAN+rVV10+SOC single point with band energies (6 atoms, 50 k-points, bands at 9 k-points): 15 s on 4 vCPUs (AMD EPYC).", "r²SCAN+rVV10+SOC single point with band energies (6 atoms, 50 k-points, with a search for the band edges over many further k-points): 8 s on 16 vCPUs (AMD EPYC).", "Together these used 6.9 vCPU-minutes."]}}